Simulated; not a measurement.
{"formula": "Ca2PdAuAl4", "space_group": "Amm2", "property": "surface energy and work function", "of": {"face": "(1 0 0)", "terminations": ["half a plane of Al, with Al at 0.81 Å and CaPd at 2.18 Å beneath it as cut", "half a plane of Al, with CaAu at 1.43 Å beneath it as cut"]}, "method": {"name": "r²SCAN on a slab", "program": "dft", "known_error": "In our r²SCAN tests, work functions were 0.2 eV too low on average and up to 0.7 (37 faces of 16 crystals), and five elements' mean surface energies within 21% of measurement; compounds' are untested."}, "notes": ["The surface stress is rough: in our test on one face of a metal, it went from 0.8 to 1.9 N/m with the mesh and the thickness.", "The cut leaves half of one plane on each side, and a face that ends in a whole plane can have very different values.", "The cut breaks 20.2 Ca–Al (3.21 to 3.44 Å), 9.0 Au–Al (2.61 to 2.65 Å), 6.7 Al–Al (2.86 to 3.02 Å) and 2.2 Pd–Al (2.56 Å) bonds per nm², for the two new faces together.", "The slab's two sides differ, so its energy and stress are their means, and any pair of numbers is in the order of the terminations.", "The slab is bare and stoichiometric. A learned potential (PET-OMat) chose its cut and starting positions, from which r²SCAN relaxed it, with its middle held. A reconstruction may have been missed, and no other thickness was tried.", "The values leave out spin–orbit coupling."], "structure": {"cell": {"a": 7.216, "b": 4.262, "c": 10.458}, "sites": [["Ca", "2a", 0, 0, 0], ["Ca", "2b", 0.5, 0, 0.1233], ["Pd", "2a", 0, 0, 0.2766], ["Au", "2b", 0.5, 0, 0.8429], ["Al", "4c", 0.1896, 0, 0.7152], ["Al", "4c", 0.3021, 0, 0.4048]], "relaxed_in": "r²SCAN", "starting_structure": "a calculated one from the Open Quantum Materials Database", "slab": {"atoms": 32, "thickness_A": 14.4, "surface_cell": {"a": 4.26, "b": 10.46, "gamma": 90.0}}}, "values": {"mean_surface_energy_J_per_m2": 1.31, "work_function_eV": [3.94, 3.67], "mean_tensile_surface_stress_averaged_over_directions_N_per_m": 0.4, "outer_atoms_move_out_from_slab_middle_A": [{"Al": -0.36}, {"Al": -0.21}]}, "ground_state": {"method": "r²SCAN", "program": "dft", "energy_above_hull_meV_per_atom": 23, "magnetic_order": "none"}, "notes_on_the_results": {"notes": ["Another cut of this face gives 1.34 J/m², as the mean of its two sides.", "Another cut of this face gives 1.38 J/m²."]}, "run_times": {"this_property": ["The learned potential PET-OMat, first guess at the structure, which DFT may not use (8 atoms): 7 s on 4 vCPUs (AMD EPYC).", "The learned potential PET-OMat, screening and relaxations of candidate slabs, 3 runs (at most 112 atoms): from 19 s (1 face) to 2.9 min (14 faces) on 16 vCPUs, summing to 3.7 min.", "r²SCAN relaxation in a fixed cell, 5 runs (cell with vacuum): from 18 s (24 atoms, 45 k-points, 5 steps) to 1.9 min (32 atoms, 35 k-points, 6 steps) on 16 vCPUs, summing to 4.8 min.", "r²SCAN single point, 10 runs: from 15 s (8 atoms, 1,521 k-points) to 2.1 min (32 atoms, 70 k-points, cell with vacuum) on 16 vCPUs, summing to 9.3 min.", "Together these used 4.8 vCPU-hours.", "These runs were for 5 cuts of its faces together."]}}